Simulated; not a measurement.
{"formula": "CsTl2CaCl5", "space_group": "Immm", "property": "Bader charges", "method": {"name": "r²SCAN+rVV10, with Bader's analysis of the density", "program": "our DFT code", "known_error": "In our tests on over 100 crystals, our DFT code's and VASP's mean charges of an element differed by 0.01 e in the median, and by about 0.3 e at most, in perchlorates, where our DFT code's match a calculation with all the electrons."}, "notes": ["A Bader charge is not an oxidation state: in a salt it's usually smaller, and in an alloy it also counts how the atoms share the space.", "Our own script averages the atoms' charges, and gives any maximum of the density on a bond between two like atoms of a non-metal or metalloid to those atoms.", "The values leave out spin–orbit coupling.", "The remaining notes are on the crystal's structure and ground state.", "Without spin–orbit coupling, the gap in r²SCAN+rVV10 of a halide of Tl or Pb is typically about 10% too narrow.", "With spin–orbit coupling a gap in r²SCAN+rVV10 is usually too narrow, so it needn't be nearer the real one than the gap without."], "structure": {"cell": {"a": 5.203, "b": 7.499, "c": 15.221}, "sites": [["Cs", "2a", 0, 0, 0], ["Tl", "4j", 0.5, 0, 0.2901], ["Ca", "2c", 0.5, 0.5, 0], ["Cl", "2d", 0.5, 0, 0.5], ["Cl", "8l", 0, 0.2482, 0.3704]], "relaxed_in": "r²SCAN+rVV10", "starting_structure": "a calculated one from the Alexandria database"}, "values": {"mean_charges_e": {"Cs": 0.89, "Tl": 0.75, "Ca": 1.57, "Cl": -0.79}, "mean_basin_volumes_Å3": {"Cs": 40.3, "Tl": 33.0, "Ca": 12.4, "Cl": 33.6}}, "ground_state": {"method": "r²SCAN+rVV10", "program": "our DFT code", "energy_above_hull_meV_per_atom": 55, "magnetic_order": "none"}, "notes_on_the_results": {"notes": ["The basins leave out 3% of the cell, where the density is under 0.001 electrons per bohr³."]}, "run_times": {"this_property": ["Our DFT code, r²SCAN+rVV10 single point with Bader charges (9 atoms, 135 k-points): 29 s on 4 vCPUs (Intel Xeon)."]}}